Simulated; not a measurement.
{"formula": "LaPd2SbAs", "space_group": "P4/nmm", "property": "optical response and colour of a metal", "method": {"name": "r²SCAN", "program": "dft", "known_error": "In our tests on 21 metals, its reflectance near 633 nm missed the measured one by 4 percentage points in the median, but by 19 to 28 in copper, TiN and AuAl₂, and in an earlier test by 38 in VN."}, "notes": ["The spectrum is that of independent particles, without local fields or spin–orbit coupling. The free electrons' damping isn't calculated, but taken as 0.1 eV. The transitions between bands are smeared by 0.1 eV, and their lifetimes, which would smooth peaks and dips, are left out.", "A reflectance is a flat surface's at normal incidence, and the colour is that of its mirror reflection in daylight. They and ε are means over polarisations. The film is free-standing and has that mean ε, and the sunlight is AM1.5G. The sphere is far smaller than the wavelength, and a value for a range is a mean over photon energy. The dip is the lowest clear local minimum from 390 to 750 nm, and its place is only rough.", "r²SCAN misplaces the f levels of La, so the transitions from or to them are unreliable.", "The lowest plasmon is taken as the first energy at which ε₁ rises through zero with an ε₂ under 2, or under 5 if that zero is sharp. The strongest peak of energy loss can lie far higher. Over 8 eV ε₁ often grazes zero, so the plasmon can be many eV wide, and another zero could have counted. Its energy hasn't been tested against measurement."], "structure": {"origin_choice": 2, "cell": {"a": 4.594, "c": 10.114}, "sites": [["La", "2c", 0.25, 0.25, 0.2636], ["Pd", "2a", 0.75, 0.25, 0], ["Pd", "2c", 0.25, 0.25, 0.6038], ["Sb", "2c", 0.25, 0.25, 0.8643], ["As", "2b", 0.75, 0.25, 0.5]], "relaxed_in": "r²SCAN", "starting_structure": "a calculated one from the Open Quantum Materials Database"}, "values": {"unscreened_plasma_energy_of_free_electrons_eV": 3.82, "least_unscreened_plasma_energy_over_polarisations_eV": 2.52, "polarisation_of_plasmon_and_onset": "across c", "lowest_plasmon_eV": 12.77, "interband_onset_eV": null, "reflectance_percent": {"450 nm": 45, "550 nm": 47, "633 nm": 44, "650 nm": 43}, "permittivity_at_633_nm": {"ε1": 3.9, "ε2": 14}, "dip_in_reflectance": {"wavelength_nm": 690, "reflectance_percent": 42}, "interband_ε2": {"0.5 eV": 59, "0.75 eV": 47, "1 eV": 35, "1.25 eV": 20, "1.5 eV": 13, "2 eV": 15, "3 eV": 11, "5 eV": 7.7}, "colour_CIELAB": {"L*": 74, "a*": -2, "b*": 2, "C*": 3}, "sunlight_absorbed_by_an_opaque_piece_percent": 46, "daylight_through_a_10_nm_film_percent": 30, "width_of_hyperbolic_range_eV": 0.0, "absorption_of_a_small_sphere_in_water_um2_per_um3": {"400 to 700 nm": 18, "700 to 1350 nm": 8.1}, "mean_interband_ε2_from_800_to_2500_nm": 34}, "ground_state": {"method": "r²SCAN", "program": "dft", "energy_above_hull_meV_per_atom": 0, "magnetic_order": "none"}, "notes_on_the_results": {"notes": ["The free electrons' plasma energy is 3.82 eV (4.3 across c and 2.5 along c). The plasmon is given for light polarised across c, where the crystal conducts best. That polarisation's ε₁ first rises through zero at 1.72 eV, but with an ε₂ of 11 that is too damped to count as a plasmon. The lowest zero that is sharp, or has little loss, is the plasmon at 12.77 eV.", "Up to 8 eV, the mean ε₂ of the transitions between bands has local peaks of 61 at 0.6 eV and 15 at 2.2 eV. For light polarised across c, the ε₂ of the transitions between bands is already over 1 at 0.3 eV, the lowest energy that is looked at, so no onset is given. A clear window, in which it stays under 1 just above the plasmon, is looked for only where the plasmon lies under 5 eV.", "At 633 nm, depending on the polarisation, it reflects 43% across c and 47% along c, a contrast of 3 points by the unrounded values.", "Between 0.5 and 5 eV, a small sphere of it in water absorbs with its most prominent peak at 1.68 eV, where its cross-section for each volume is 14 μm² per μm³ and ε is −1.4 + 11i for the polarisation that absorbs most. By 5 eV that cross-section has risen further, to 53. The sphere's plasmon needs ε₁ near −3.5 and a small ε₂.", "From 5.47 eV to 6.92 eV, ε₁ is negative for one polarisation and positive for another, and that is the widest of several such stretches. But to count as hyperbolic it has to be larger in size than ε₂ in both, and no such range is 0.05 eV wide. Within that stretch it comes nearest at 5.79 eV, where ε is −0.78 + 6.5i across c and 0.78 + 6.4i along c."]}, "run_times": {"this_property": ["r²SCAN single point with independent-particle optics (10 atoms, 294 k-points, 147-point k-mesh for the optics, 183 bands, k·p interpolation between the k-points): 2.6 min on 4 vCPUs (AMD EPYC)."]}}